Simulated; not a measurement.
{"formula": "Na2HfTe3O12", "space_group": "R-3m", "property": "band gap", "method": {"name": "HSE06, without phonons or spin–orbit coupling, but for the values that name the coupling", "program": "dft", "known_error": "In our tests on 150 semiconductors to which it gave 1 to 4 eV, HSE06 missed the measured gap by 0.3 eV on average, and was up to about 1 eV too narrow in ionic ones."}, "notes": ["HSE06's band edges were sought on its k-mesh, at points where the ground state's bands lie at or near their edges, and where its own levels pointed to a narrower gap. So a place that symmetry doesn't fix is usually taken from those bands, and is only rough.", "The change that spin–orbit coupling makes to the gap is from HSE06 made self-consistent with it.", "Coordinates of k are in the reciprocal axes of the conventional cell."], "structure": {"cell": {"a": 7.215, "c": 18.122}, "sites": [["Na", "6c", 0, 0, 0.3083], ["Hf", "3a", 0, 0, 0], ["Te", "9d", 0.5, 0, 0.5], ["O", "18h", 0.1281, 0.8719, 0.1909], ["O", "18h", 0.1351, 0.8649, 0.9346]], "relaxed_in": "r²SCAN", "starting_structure": "a calculated one from the Alexandria database"}, "values": {"band_gap_eV": 3.47, "gap_type": "indirect", "valence_top_at": "near k = (0.2, 0, 1.4)", "conduction_bottom_at": "Γ", "least_direct_gap_eV": 3.86, "least_direct_gap_at": "Γ", "band_gap_with_spin_orbit_eV": 3.48, "least_direct_gap_with_spin_orbit_eV": 3.87}, "ground_state": {"method": "r²SCAN", "program": "dft", "energy_above_hull_meV_per_atom": 29, "band_gap_eV": 2.43, "band_gap_with_spin_orbit_eV": 2.44, "magnetic_order": "none"}, "run_times": {"this_property": ["HSE06 single point with band energies, 2 runs (18 atoms): 19 s (16 k-points, bands at 1 k-point) and 55 s (50 k-points, bands at 3 k-points) on 16 vCPUs (Intel Xeon).", "HSE06+SOC single point with band energies (18 atoms, 16 k-points, bands at 1 k-point): 2.5 min on 16 vCPUs (Intel Xeon).", "Together these used 59 vCPU-minutes."]}}